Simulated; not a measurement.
{"material": "amorphous SiO₂/largely crystalline HfO₂ with an oxide layer of 75% Gd and 25% Li", "family": "dipole layers between amorphous silica and largely crystalline hafnia", "design": {"dopant": "Gd", "codopant": "Li", "share": 25}, "added_cations_1e14_per_cm2": {"Gd": 5.44, "Li": 1.81}, "method": "Learned potentials made this structure. NEP89 quenched the two films, and PET-MAD relaxed them, and then, with every mass set to 25 u, melted the middle of the stack at 5000 K, held it at 3200 K for 4.5 ps, cooled it to 1400 K in 9 ps and then to 100 K, and relaxed it. r²SCAN in VASP at 420 eV (PAW, Γ point, dipole correction) then relaxed it for up to 12 steps, towards 0.12 eV/Å. Atoms tagged 0 stayed where the potentials put them, and those tagged 2 moved as one body. A threshold shift is the vacuum step of a blank, which is the same stack with a layer of HfO₂, less this stack's. The learned potential is poor for open 4f shells, so it melted Y in place of Gd, and only the DFT relaxation tells the two apart. There Gd is trivalent, with its 4f electrons held in the core, so their levels are left out of the gap. Our DFT code has no PAW file of Eu, Gd or Yb with 4f in the core, so VASP calculated these cells. The undoped ones are our DFT code's.", "check_against_measurements": "This method missed its check: for six elements, differences between mean shifts were 0.32 V off, where 0.25 was allowed and predicting no change gives 0.44. That supports a large change's direction, and not its size. The other quantities are unchecked. Measured with Gd alone, in other stacks: about −0.35 V from a cap of unknown dose, though +0.11 V without the gate's silicon overlayer (Caraveo-Frescas et al., Applied Physics Letters, 2012). No measured shift was compared for Li.", "limits": "There is no silicon channel, gate metal or fixed charge, and the layer was put at the interface by hand. The potentials have no explicit long-range electrostatics. PET-MAD's energies favour large dipoles more than r²SCAN's do, so it probably exaggerates differences between layers. The slab's free faces can set its gap. The melt's height is fixed by an assumed volume for each oxide, which the added thickness mostly repeats.", "note": "This is one small glass. Its step scatters from glass to glass by 0.6 to 1.2 V, depending on the layer, so only the mean of many is a prediction. A state's shares are of its weight inside VASP's PAW spheres, and another division would give other shares.", "zero_of_the_shifts": "The blank only adds HfO₂ to HfO₂, which should shift nothing, yet its vacuum step lies 0.26 ± 0.05 V from that of the stack with no layer, for an unknown cause. So the zero of these shifts is unsure by about that much, and those from the blank were mostly more negative than the measured ones.", "threshold_shift_of_all_cells_V": {"mean": -0.629, "standard_error": 0.085, "cells": 126, "mean_from_the_stack_with_no_layer": -0.366}, "r2SCAN": {"vacuum_step_hafnia_less_silica_eV": -0.449, "slab_gap_eV": 4.271, "highest_filled_state_shares": {"O": 0.94, "Si": 0.01, "Hf": 0.03, "Gd": 0.02, "Li": 0.0}, "lowest_empty_state_shares": {"O": 0.14, "Si": 0.0, "Hf": 0.85, "Gd": 0.01, "Li": 0.0}, "threshold_shift_V": -1.177, "largest_force_left_eV_per_angstrom": 0.299, "dopants": {"Gd": {"effective_coordination_number": 5.5, "oxygen_bond_angstrom": 2.296, "share_of_its_oxygens_on_Si": 0.28, "share_of_its_oxygens_on_Hf": 0.76}, "Li": {"effective_coordination_number": 3.13, "oxygen_bond_angstrom": 2.107, "share_of_its_oxygens_on_Si": 0.62, "share_of_its_oxygens_on_Hf": 0.38}}, "Si_O_Si_bridges": 44, "oxygens_on_one_Si": 8, "O_O_bonds": 0}, "structure_from_the_learned_potentials": {"cell_angstrom": [10.5, 10.5, 29.0], "elements": "O Si O O O O O O O O O O O Si Si Si O O Si Si O O O O Si Si O Si Si O Si O Si O O O O Si O Si Si O O O Si O O O O O Si O O O O O O O Si O Si O Si O O Si Si Si Si O O O O Hf O O O Hf O O O Hf O O Hf O O Hf Hf O O Hf O O O O Hf O O O O Hf Hf O Hf O Hf Hf O Hf O O O Hf O O Hf O O Hf O O O Hf Hf O Hf O O O O Hf Hf O O Hf O O O O O Hf O O Gd O Gd O O Gd O O O O Gd Gd Li Li O O O Gd", "tags": "100110001110111100110010000011100110110001111101011010011110000111001100121121222111221122211111122121222221211212221121221121112212211221112221111111111111111111", "positions_angstrom": [[8.315, 0.082, 10.688], [8.002, 7.991, 6.231], [7.133, 3.147, 7.602], [7.808, 6.702, 9.769], [2.958, 8.33, 9.923], [8.863, 3.274, 5.694], [6.727, 7.056, 5.844], [1.797, 2.548, 8.681], [7.52, 8.789, 12.416], [7.604, 5.411, 12.808], [5.001, 5.702, 13.217], [3.029, 1.208, 6.767], [0.197, 9.69, 11.932], [6.966, 9.899, 11.413], [0.674, 3.062, 12.152], [3.975, 6.784, 13.906], [7.755, 9.486, 5.569], [6.931, 1.698, 5.345], [6.175, 4.956, 12.337], [3.745, 9.805, 13.005], [6.109, 5.636, 7.977], [7.339, 0.576, 7.705], [0.055, 2.983, 10.635], [2.779, 5.827, 8.582], [5.842, 5.8, 6.39], [6.678, 1.872, 8.472], [9.803, 2.257, 8.15], [6.895, 0.259, 6.146], [4.227, 9.413, 9.981], [2.437, 6.123, 13.597], [1.853, 5.661, 12.109], [10.271, 7.116, 8.362], [10.006, 3.238, 6.831], [2.193, 10.064, 13.679], [5.786, 3.324, 12.293], [5.298, 10.439, 6.149], [5.998, 5.138, 10.702], [6.891, 2.183, 11.701], [10.113, 4.796, 7.277], [2.876, 5.554, 6.983], [8.895, 7.682, 9.02], [6.939, 2.278, 10.03], [8.211, 2.379, 12.555], [5.856, 9.371, 10.3], [9.826, 10.04, 10.614], [1.337, 1.581, 12.358], [8.03, 8.326, 7.815], [3.081, 6.013, 11.106], [1.516, 6.285, 6.398], [0.244, 9.427, 16.49], [0.828, 0.201, 13.016], [4.183, 9.732, 8.314], [6.253, 0.731, 11.995], [0.881, 2.665, 6.182], [4.234, 6.1, 6.259], [9.541, 8.498, 10.211], [4.054, 8.2, 13.116], [3.702, 10.19, 11.388], [3.39, 6.793, 9.743], [3.01, 3.944, 6.789], [10.464, 6.344, 6.938], [6.355, 4.455, 5.574], [4.367, 0.51, 7.352], [2.026, 4.01, 12.07], [0.259, 0.483, 9.696], [6.282, 6.142, 9.49], [2.219, 2.569, 7.101], [7.271, 3.165, 5.989], [0.368, 2.073, 9.344], [4.982, 7.1, 9.566], [9.401, 7.14, 5.932], [5.075, 1.674, 8.255], [0.125, 10.094, 19.434], [9.132, 10.035, 23.227], [3.925, 1.766, 16.237], [10.442, 4.986, 16.285], [5.632, 8.572, 21.834], [9.18, 5.992, 19.501], [2.132, 0.794, 21.647], [2.133, 3.32, 21.836], [7.383, 0.829, 23.603], [9.002, 2.32, 14.474], [2.386, 4.259, 17.136], [3.938, 9.601, 16.249], [7.381, 7.453, 22.124], [3.88, 6.079, 23.595], [6.206, 1.539, 17.429], [5.667, 0.34, 15.723], [2.133, 10.037, 23.229], [3.883, 8.887, 23.655], [9.13, 0.789, 21.644], [5.513, 5.629, 19.384], [5.481, 4.051, 17.911], [2.386, 9.583, 18.398], [0.34, 4.79, 19.108], [7.328, 7.049, 20.023], [9.115, 1.065, 19.55], [3.882, 0.829, 23.599], [2.132, 8.57, 21.836], [7.694, 4.819, 18.818], [5.633, 6.046, 21.642], [3.779, 2.955, 17.841], [3.882, 2.204, 22.128], [9.132, 3.315, 21.839], [5.632, 4.788, 23.224], [7.379, 3.639, 23.654], [3.881, 7.455, 22.126], [0.399, 3.372, 17.327], [7.381, 8.887, 23.651], [3.922, 8.218, 17.657], [3.678, 4.542, 19.533], [0.384, 3.636, 23.654], [7.416, 2.117, 20.037], [5.633, 10.038, 23.227], [9.134, 8.566, 21.836], [0.38, 6.077, 23.604], [1.922, 0.712, 19.56], [3.847, 6.87, 15.505], [9.136, 6.039, 21.643], [2.138, 5.813, 19.531], [2.126, 6.043, 21.645], [3.883, 3.638, 23.653], [7.579, 0.915, 14.987], [0.49, 8.536, 18.255], [0.382, 7.45, 22.129], [2.02, 7.056, 17.777], [7.346, 3.232, 17.529], [1.831, 1.819, 17.884], [0.383, 8.886, 23.655], [7.382, 6.08, 23.595], [9.279, 7.403, 14.477], [2.132, 4.787, 23.227], [7.381, 2.202, 22.129], [5.462, 6.816, 17.838], [3.812, 1.72, 19.641], [0.383, 2.201, 22.128], [5.632, 3.321, 21.833], [0.249, 2.185, 15.753], [5.213, 9.275, 18.695], [0.433, 2.023, 20.09], [5.635, 0.795, 21.647], [9.132, 4.786, 23.227], [0.38, 0.827, 23.599], [3.816, 7.092, 19.902], [1.778, 5.909, 15.854], [4.715, 0.156, 13.931], [7.156, 8.307, 18.151], [10.31, 3.548, 13.373], [9.257, 7.408, 18.041], [5.849, 0.631, 19.438], [10.133, 0.415, 14.056], [7.861, 10.133, 19.05], [0.48, 7.242, 20.024], [0.415, 6.202, 11.83], [8.955, 7.045, 12.436], [2.075, 0.431, 16.109], [3.854, 3.425, 11.728], [8.948, 5.574, 15.296], [9.176, 2.414, 18.019], [8.022, 3.638, 15.717], [6.833, 9.217, 16.166], [8.83, 9.39, 15.143]]}, "structure_after_r2SCAN": {"cell_angstrom": [10.5, 10.5, 29.0], "elements": "O Si O O O O O O O O O O O Si Si Si O O Si Si O O O O Si Si O Si Si O Si O Si O O O O Si O Si Si O O O Si O O O O O Si O O O O O O O Si O Si O Si O O Si Si Si Si O O O O Hf O O O Hf O O O Hf O O Hf O O Hf Hf O O Hf O O O O Hf O O O O Hf Hf O Hf O Hf Hf O Hf O O O Hf O O Hf O O Hf O O O Hf Hf O Hf O O O O Hf Hf O O Hf O O O O O Hf O O Gd O Gd O O Gd O O O O Gd Gd Li Li O O O Gd", "tags": "100110001110111100110010000011100110110001111101011010011110000111001100121121222111221122211111122121222221211212221121221121112212211221112221111111111111111111", "positions_angstrom": [[8.286, 0.059, 10.625], [8.002, 7.991, 6.231], [7.133, 3.147, 7.602], [7.814, 6.677, 9.757], [2.958, 8.306, 9.898], [8.863, 3.274, 5.694], [6.727, 7.056, 5.844], [1.797, 2.548, 8.681], [7.595, 8.833, 12.464], [7.426, 5.423, 12.993], [4.835, 5.749, 13.306], [3.029, 1.208, 6.767], [0.244, 9.761, 11.792], [6.969, 9.896, 11.412], [0.699, 3.068, 12.206], [3.775, 6.876, 13.893], [7.755, 9.486, 5.569], [6.931, 1.698, 5.345], [6.0, 4.955, 12.435], [3.59, 9.856, 12.932], [6.109, 5.636, 7.977], [7.339, 0.576, 7.705], [0.117, 2.843, 10.685], [2.779, 5.827, 8.582], [5.842, 5.8, 6.39], [6.678, 1.872, 8.472], [9.803, 2.257, 8.15], [6.895, 0.259, 6.146], [4.203, 9.403, 9.968], [2.249, 6.301, 13.455], [1.851, 5.606, 12.008], [10.271, 7.116, 8.362], [10.006, 3.238, 6.831], [2.041, 9.924, 13.616], [5.677, 3.304, 12.362], [5.298, 10.439, 6.149], [6.029, 5.178, 10.791], [6.787, 2.22, 11.678], [10.113, 4.796, 7.277], [2.876, 5.554, 6.983], [8.895, 7.682, 9.02], [6.878, 2.296, 10.022], [8.15, 2.451, 12.427], [5.824, 9.323, 10.36], [9.805, 10.039, 10.528], [1.424, 1.619, 12.552], [8.03, 8.326, 7.815], [3.112, 5.998, 11.088], [1.516, 6.285, 6.398], [-0.049, 9.324, 16.146], [0.755, 0.205, 12.972], [4.183, 9.732, 8.314], [6.235, 0.724, 11.978], [0.881, 2.665, 6.182], [4.234, 6.1, 6.259], [9.516, 8.475, 10.227], [4.078, 8.307, 13.127], [3.608, 10.218, 11.31], [3.403, 6.773, 9.735], [3.01, 3.944, 6.789], [10.464, 6.344, 6.938], [6.355, 4.455, 5.574], [4.367, 0.51, 7.352], [2.053, 3.988, 12.168], [0.228, 0.425, 9.55], [6.276, 6.107, 9.512], [2.219, 2.569, 7.101], [7.271, 3.165, 5.989], [0.384, 2.035, 9.326], [4.99, 7.081, 9.554], [9.401, 7.14, 5.932], [5.075, 1.674, 8.255], [-0.233, 10.216, 19.109], [8.733, 10.112, 22.914], [3.634, 1.96, 16.093], [9.895, 5.008, 16.043], [5.233, 8.648, 21.521], [8.816, 6.071, 19.213], [1.733, 0.871, 21.334], [1.734, 3.397, 21.522], [6.984, 0.906, 23.29], [8.822, 2.296, 14.36], [1.918, 4.509, 16.903], [3.762, 9.708, 15.969], [6.982, 7.53, 21.81], [3.481, 6.156, 23.282], [6.052, 1.486, 17.076], [5.5, 0.359, 15.5], [1.734, 10.114, 22.915], [3.484, 8.964, 23.342], [8.731, 0.866, 21.331], [5.204, 5.664, 19.112], [5.146, 3.987, 17.774], [2.036, 9.765, 18.009], [-0.05, 4.881, 18.871], [6.949, 7.095, 19.727], [8.724, 1.128, 19.267], [3.483, 0.906, 23.285], [1.733, 8.647, 21.523], [7.336, 4.911, 18.512], [5.234, 6.123, 21.329], [3.278, 3.204, 17.628], [3.483, 2.281, 21.815], [8.733, 3.392, 21.526], [5.233, 4.865, 22.911], [6.98, 3.716, 23.34], [3.482, 7.532, 21.812], [0.052, 3.517, 17.118], [6.982, 8.964, 23.337], [3.56, 8.226, 17.331], [3.308, 4.684, 19.258], [-0.016, 3.713, 23.34], [7.025, 2.204, 19.707], [5.234, 10.115, 22.914], [8.735, 8.643, 21.522], [-0.02, 6.154, 23.29], [1.54, 0.83, 19.286], [3.448, 7.059, 15.453], [8.736, 6.116, 21.33], [1.763, 5.946, 19.215], [1.727, 6.12, 21.332], [3.484, 3.715, 23.34], [7.408, 0.855, 14.692], [0.124, 8.635, 17.984], [-0.017, 7.526, 21.816], [1.594, 7.204, 17.51], [7.012, 3.254, 17.306], [1.506, 2.002, 17.673], [-0.016, 8.963, 23.342], [6.982, 6.157, 23.282], [9.552, 7.248, 14.209], [1.733, 4.864, 22.914], [6.982, 2.279, 21.816], [5.097, 6.828, 17.579], [3.396, 1.863, 19.448], [-0.016, 2.278, 21.814], [5.233, 3.398, 21.52], [-0.041, 2.207, 15.616], [4.867, 9.322, 18.325], [0.039, 2.107, 19.796], [5.236, 0.872, 21.333], [8.733, 4.863, 22.914], [-0.019, 0.904, 23.286], [3.382, 7.237, 19.581], [0.924, 6.357, 15.471], [4.365, 0.525, 13.721], [6.817, 8.36, 17.845], [10.202, 3.579, 13.315], [8.942, 7.456, 17.731], [5.406, 0.712, 19.112], [9.965, 0.428, 13.872], [7.488, 10.188, 18.792], [0.09, 7.34, 19.73], [0.392, 6.017, 11.562], [8.954, 6.831, 12.232], [1.868, 0.516, 15.97], [3.818, 2.38, 12.906], [8.393, 5.299, 14.867], [8.836, 2.494, 17.769], [7.625, 3.559, 15.456], [6.588, 9.173, 15.768], [8.583, 9.309, 14.728]]}, "run_times": ["melt and quench of 2 cells with the learned potential PET-MAD, 64 runs (162 atoms): 2,185 to 7,418 s each on 4 vCPUs (AMD EPYC, Intel Xeon).", "r²SCAN relaxation in VASP, 126 runs (162 atoms): 1,263 to 5,955 s each on 16 vCPUs (AMD EPYC, Intel Xeon).", "HSE06 single point in VASP, 4 runs (162 atoms): 1,555 to 2,656 s each on 16 vCPUs (AMD EPYC)."]}